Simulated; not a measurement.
{"formula": "Co2B", "space_group": "I4/mcm", "property": "phonon-limited electrical resistivity", "method": {"name": "Harmonic phonons and their coupling to each spin's electrons by linear response in PBEsol, without spin–orbit coupling, and then the Boltzmann equation with the spins held in the ground state's order, whose result our own script scales to the converged plasma energies", "program": "dft", "known_error": "It leaves out magnons and disorder of the spins, and in our tests it gave 0.24 to 0.79 times the measured resistivities of seven magnets that are ordered at 300 K, and Fe's current a polarisation of 21%, against 77% measured in a film (arXiv:2412.20531)."}, "notes": ["The mesh of phonons stands for a supercell 12 Å wide.", "The resistivity that is given without an axis is the inverse of the conductivity's mean over directions, any mean free path is a mean too, and each plasma energy a root mean square.", "Magnons and disorder of the spins are left out. They add to the resistivity and mix the two spins' currents, the more so the nearer the ordering temperature is, which isn't calculated here.", "A magnet's phonons are interpolated plainly, with no correction from the mesh for the Fermi surface, which can put λ a fifth or more off.", "These numbers are for spins that are held in order, which can itself make directions differ. If the real crystal orders only below 300 K, or not at all, then at 300 K its current isn't polarised, and any disordered moments may scatter more than the phonons do.", "It's in PBEsol since the DFT code's linear response in r²SCAN doesn't take magnets.", "The remaining notes are on the crystal's structure and ground state.", "r²SCAN puts the magnetic metals Cr, Fe and Co too low in energy beside many of their compounds, so one that has been made can seem unstable, most of all where that element is among its competing phases.", "r²SCAN can give a metal moments that are too large, or that the real one lacks, and can choose the wrong order."], "caution": "Some of these results are doubtful; see the notes after them.", "structure": {"cell": {"a": 4.925, "c": 4.256}, "sites": [["Co", "8h", 0.1688, 0.6688, 0], ["B", "4a", 0, 0, 0.25]], "relaxed_in": "r²SCAN", "starting_structure": "a measured one from the Crystallography Open Database"}, "values": {"resistivity_300K_microohm_cm": 15, "resistivity_by_axis_300K_microohm_cm": {"a": 18, "c": 11}, "current_weighted_mean_free_path_300K_nm": 8.5, "currents_spin_polarisation_towards_the_majority_percent": 78, "largest_size_of_that_polarisation_along_any_direction_percent": 84, "carriers_by_spin": {"majority": {"plasma_energy_eV": 3.8, "states_at_fermi_level_per_eV_per_atom": 0.26, "electron_phonon_coupling_lambda": 0.23, "transport_electron_phonon_coupling": 0.25}, "minority": {"plasma_energy_eV": 2.7, "states_at_fermi_level_per_eV_per_atom": 0.78, "electron_phonon_coupling_lambda": 1.02, "transport_electron_phonon_coupling": 0.96}}}, "measured": ["The measured Curie temperature is 426 K, by magnetisation measurements, on a single crystal (Lamichhane et al., arXiv:2007.15113, 2020).", "Measured: resistivity 33 μΩ cm (298 K)."], "ground_state": {"method": "r²SCAN", "program": "dft", "energy_above_hull_meV_per_atom": 9, "magnetic_order": "ferromagnetic"}, "notes_on_the_results": {"notes": ["The values aren't for the structure given, but for the one to which it relaxes again in PBEsol, where its volume is 2.7% smaller. The moments within its atoms' spheres are 34% smaller than the ground state's, and its net moment is 1.83 μB per formula unit, against the ground state's 2.67.", "The current is shared between the spins by Ziman's formula, as if only phonons scattered, and no collision flipped a spin. Its polarisation is then +78% in the mean over directions, and runs from +73% to +84% with the direction.", "Any mean free path isn't scaled to the converged plasma energies, and its convergence wasn't checked. With an eighth of the points on the mesh for the Fermi surface, the resistivity differs by up to 1%. For any spin that carries much of the current, the full mesh's density of states is within 3% of the converged one. The phonons' own mesh wasn't refined. The phonons were calculated directly at none of the wavevectors that would double the primitive cell, so an instability there could be missed."]}, "run_times": {"this_property": ["PBEsol single point, 2 runs (6 atoms, spin-polarised): 6 s (192 k-points) and 16 s (12×12×12 k-mesh) on 4 vCPUs (AMD EPYC).", "PBEsol relaxation (6 atoms, 9×9×9 k-mesh, spin-polarised, 6 steps): 29 s on 4 vCPUs (AMD EPYC).", "PBEsol DFPT electron–phonon coupling with its ground state and Boltzmann resistivity (6 atoms, 9×9×9 k-mesh, 3×3×3 q-mesh, 20×20×20 fine k- and q-mesh, spin-polarised): 23 min on 60 vCPUs (Intel Xeon).", "Together these used 23 vCPU-hours."]}}